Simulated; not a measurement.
{"formula": "Sr4Bi6O19", "space_group": "I23", "property": "Seebeck coefficient against doping and temperature", "of": {"carriers": "electrons"}, "method": {"name": "Boltzmann equation at a constant relaxation time, on HSE06's bands with spin–orbit coupling, as our own script fitted them to its levels and r²SCAN's", "program": "The DFT code and BoltzTraP2 26.3.1", "known_error": "In our tests on 16 doped crystals with gaps under 1 eV in r²SCAN, it missed 66 measured coefficients by 20 μV/K in the median, and nine in ten by under 70."}, "notes": ["BoltzTraP2 interpolated the bands from 33 k-points that symmetry leaves distinct, and misses further points near the edges by about 1 meV.", "Each mass is that of one parabolic band with as many electrons and the same conductivity or Seebeck coefficient.", "While one sign of carrier conducts, the coefficient depends on how the relaxation time changes with energy, and not on its length. The second set of values has scattering in proportion to the density of states, which in doped crystals missed measurements by more, nearly always falling short, and sometimes had the wrong sign.", "The highest power factor is sought among the dopings of 10¹⁷ to 10²¹ per cm³ that give the coefficient the carriers' own sign, and leave the Fermi level within 0.5 eV of the gap.", "Doping only moves the Fermi level in the static crystal's bands, which is crude at 10²¹ per cm³. Phonon drag and polarons are left out, and whether the crystal can be so doped or so heated isn't calculated."], "caution": "Some of these results are doubtful; see the notes after them.", "structure": {"cell": {"a": 9.717}, "sites": [["Sr", "8c", 0.1433, 0.1433, 0.1433], ["Bi", "12e", 0.1665, 0.5, 0], ["O", "2a", 0, 0, 0], ["O", "12d", 0.3574, 0, 0], ["O", "24f", 0.0087, 0.2845, 0.6783]], "relaxed_in": "r²SCAN", "starting_structure": "a calculated one from the Alexandria database"}, "values": {"net_doping_per_cm3": [1e+18, 1e+19, 1e+20, 1e+21], "seebeck_coefficient_microvolt_per_K": {"300 K": [-368, -181, -54, null], "600 K": [-459, -265, -101, null], "900 K": [-513, -317, -140, null]}, "seebeck_coefficient_with_scattering_by_density_of_states_microvolt_per_K": {"300 K": [-317, -139, -31, null], "600 K": [-407, -216, -63, null], "900 K": [-459, -264, -93, null]}, "conductivity_over_relaxation_time_1e18_per_ohm_m_s": {"300 K": [0.073, 0.72, 6.6, null], "600 K": [0.069, 0.69, 6.4, null], "900 K": [0.066, 0.66, 6.2, null]}, "undoped_seebeck_coefficient_microvolt_per_K": {"900 K": -836}, "undoped_seebeck_coefficient_with_scattering_by_density_of_states_microvolt_per_K": {"900 K": -791}, "undoped_conductivity_over_relaxation_time_1e18_per_ohm_m_s": {"900 K": 0.0014}, "undoped_carriers_of_each_sign_per_cm3": {"900 K": 2.1e+16}, "fermi_level_above_the_conduction_band_bottom_eV": {"300 K": [-0.04, 0.03, 0.19, null], "600 K": [-0.15, -0.02, 0.18, null], "900 K": [-0.27, -0.08, 0.16, null]}, "conductivity_mass_in_electron_masses": {"300 K": [0.39, 0.39, 0.43, null], "600 K": [0.41, 0.41, 0.44, null], "900 K": [0.43, 0.43, 0.46, null]}, "seebeck_mass_in_electron_masses": {"300 K": [0.38, 0.38, 0.39, null], "600 K": [0.38, 0.38, 0.39, null], "900 K": [0.39, 0.39, 0.4, null]}, "highest_power_factor_over_relaxation_time_1e10_W_per_m_K2_s": {"300 K": 2.5, "600 K": 6.8, "900 K": 12}, "doping_at_that_power_factor_per_cm3": {"300 K": 2e+19, "600 K": 6e+19, "900 K": 1e+20}, "seebeck_coefficient_at_that_power_factor_microvolt_per_K": {"300 K": -128, "600 K": -136, "900 K": -138}, "gap_of_these_bands_eV": 1.57}, "ground_state": {"method": "r²SCAN", "program": "dft", "energy_above_hull_meV_per_atom": 66, "magnetic_order": "none"}, "notes_on_the_results": {"notes": ["The bands are r²SCAN's, corrected by a fit to HSE06's own levels at 33 k-points. Near the edges the fit misses a point that is left out of it by about 1 meV, on average.", "The bands have a gap of 1.57 eV, against a gap of 0.75 eV in r²SCAN with spin–orbit coupling.", "Within 0.3 eV of their bottom, the conduction bands have minima at Γ (one valley).", "The undoped values hang on the gap, and the coefficient above all on the assumption that electrons and holes have the same relaxation time. At 900 K they hold only for a perfect crystal, since a real one's defects can outnumber so few carriers. At 900 K the coefficient can be tens of μV/K off, since the sums count no state over 18 kT from the Fermi level. At 300 and 600 K the gap is too wide for the sums to give them.", "A null Seebeck coefficient at one doping is where the Fermi level would lie over 0.5 eV beyond the gap, which wasn't calculated.", "The remaining notes are on the crystal's structure and ground state.", "At its size, the gap in r²SCAN is typically 20 to 40% too narrow, by our tests, and can be under half the real one."]}, "run_times": {"this_property": ["r²SCAN+SOC single point with band energies, 4 runs (29 atoms, 4×4×4 k-mesh): from 34 s (bands at 3 k-points) to 78 s (bands at 43 k-points) on 16 vCPUs (Intel Xeon), summing to 3.6 min.", "Gaussian-process model of a hybrid's correction to the bands, 3 runs: 1 to 2 s each on 4 vCPUs (AMD EPYC), summing to 5 s.", "HSE06+SOC single point with band energies, 5 runs (29 atoms, 2×2×2 k-mesh, bands at 6 k-points, light settings): 2.6 to 5.2 min each on 32 vCPUs (Intel Xeon), summing to 20 min.", "BoltzTraP2, band interpolation and Boltzmann transport (29 atoms, 22 bands, 33 irreducible k-points): 5 s on 4 vCPUs (AMD EPYC).", "BoltzTraP2, band interpolation and search for valleys (29 atoms, 22 bands, 33 irreducible k-points): 3 s on 4 vCPUs (AMD EPYC).", "Together these used 12 vCPU-hours."]}}